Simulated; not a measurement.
{"formula": "MnCu4Au", "space_group": "Cmmm", "property": "Mössbauer parameters", "of": {"nucleus": "197Au"}, "method": {"name": "r²SCAN", "program": "dft", "known_error": "Those of linear gold(I) were 11 to 38% too small, and those of square-planar gold(III) up to 1.9 mm/s off, most of all where the measured one is near zero. These runs use the DFT code's usual PAW data, as the ground state did."}, "notes": ["The hyperfine field rests on the calculated magnetic order, leaves out its orbital and dipolar parts, which can be as large, and isn't given as a value. It has hardly been tested at this nucleus, and may be several times off.", "Spin–orbit coupling is left out, which can move the gradients at and beside Au. In our tests it moved some heavy elements' by next to nothing, and Bi's in Bi₂Se₃ by over half.", "The gradients are those of the magnetic state, whose order, uneven filling of the orbitals or slight distortion can give a site a gradient or an asymmetry that the structure's symmetry forbids.", "The line was fitted to shifts from −1.47 to +2.45 mm/s, so one outside that range may be further off.", "The remaining notes are on the crystal's structure and ground state.", "r²SCAN can give a metal moments that are too large, or that the real one lacks, and can choose the wrong order."], "values": {"sites": {"Au": {"isomer_shift_mm_per_s": null, "quadrupole_splitting_mm_per_s": 0.3, "Vzz_1e21_V_per_m2": 2.65, "asymmetry": 0.58, "Vzz_axis": "along a", "contact_hyperfine_field_T": null}}}, "structure": {"cell": {"a": 3.77, "b": 10.951, "c": 3.806}, "sites": [["Mn", "2a", 0, 0, 0], ["Cu", "4i", 0, 0.3253, 0], ["Cu", "4j", 0, 0.175, 0.5], ["Au", "2c", 0.5, 0, 0.5]], "relaxed_in": "r²SCAN", "starting_structure": "a calculated one from the Alexandria database"}, "ground_state": {"method": "r²SCAN", "program": "dft", "energy_above_hull_meV_per_atom": 48, "magnetic_order": "antiferromagnetic"}, "notes_on_the_results": {"notes": ["The parameters are for atoms at rest. Velocities are for the γ ray of 77.3 keV. The splitting has the sign of eQVzz, for the ground level's tabulated quadrupole moment Q of +547 mb (Stone, IAEA, INDC(NDS)-0833, 2021).", "At Au the isomer shift comes out as +3.84 mm/s.", "At Au, a coarser mesh of k-points changes the quadrupole splitting by 0.06 mm/s.", "At Au the calculation gives a contact hyperfine field of zero.", "By Löwdin's projections in the DFT code, Au's d orbitals hold 9.69 electrons, and dxy + dx²−y² − (dxz + dyz)/2 − dz² is +0.01, with z along the axis of Vzz. These counts move charge from anions to cations, so they compare only between sites with like neighbours, and to about 0.03 electron. A positive imbalance makes Vzz more positive, but uneven p orbitals, which aren't counted, often outweigh it.", "The isomer shift is against a source in Pt, from the density at the nucleus by a straight line that is fitted to the measured shifts of 12 sites. It misses those by nearly a fifth of their range, so the shift isn't given as a value."]}, "run_times": {"this_property": ["r²SCAN single point with electric field gradients (12 atoms, 1,152 k-points, spin-polarised): 58 s on 16 vCPUs (Intel Xeon).", "r²SCAN single point with electric field gradients on a coarser k-mesh as a check (12 atoms, 640 k-points, spin-polarised): 70 s on 16 vCPUs (Intel Xeon).", "r²SCAN single point (12 atoms, 640 k-points, spin-polarised): 38 s on 16 vCPUs (AMD EPYC).", "Together these used 44 vCPU-minutes."]}}